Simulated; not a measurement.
{"formula": "MnIrPtAl", "space_group": "I-4m2", "property": "electric field gradients and quadrupole couplings", "method": {"name": "r²SCAN", "program": "dft", "known_error": "These runs use the DFT code's usual PAW data, as the ground state did."}, "notes": ["The gradients are for atoms at rest. Vzz is the tensor's principal value of largest size. A coupling is the size of eQVzz/h, for the isotope's tabulated quadrupole moment Q (Stone, IAEA, INDC(NDS)-0833, 2021).", "Spin–orbit coupling is left out, which can move the gradients at and beside Ir and Pt. In our tests it moved some heavy elements' by next to nothing, and Bi's in Bi₂Se₃ by over half.", "We haven't compared a gradient at Pt with measurement, so the known error doesn't cover it.", "The gradients are those of the magnetic state, whose order, uneven filling of the orbitals or slight distortion can give a site a gradient or an asymmetry that the structure's symmetry forbids. Where it makes a site's atoms differ, the largest is given. An NQR line leaves out the hyperfine field of that order, which would split it.", "The remaining notes are on the crystal's structure and ground state.", "r²SCAN can give a metal moments that are too large, or that the real one lacks, and can choose the wrong order."], "caution": "Some of these results are doubtful; see the notes after them.", "structure": {"cell": {"a": 4.067, "c": 6.829}, "sites": [["Mn", "2a", 0, 0, 0], ["Ir", "2c", 0, 0.5, 0.25], ["Pt", "2d", 0, 0.5, 0.75], ["Al", "2b", 0, 0, 0.5]], "relaxed_in": "r²SCAN", "starting_structure": "a calculated one from the Alexandria database"}, "values": {"sites": {"Mn": {"Vzz_1e21_V_per_m2": -1.42, "asymmetry": 0.0, "isotope": "55Mn", "quadrupole_coupling_size_MHz": 11.3, "highest_NQR_line_MHz": 3.39}, "Ir": {"Vzz_1e21_V_per_m2": 15.8, "asymmetry": 0.0, "Vzz_axis": "along c", "isotope": "191Ir", "quadrupole_coupling_size_MHz": 313, "highest_NQR_line_MHz": 156}, "Pt": {"Vzz_1e21_V_per_m2": 18.3, "asymmetry": 0.0}, "Al": {"Vzz_1e21_V_per_m2": -0.17, "asymmetry": 0.0, "isotope": "27Al", "quadrupole_coupling_size_MHz": 0.619, "highest_NQR_line_MHz": 0.186}}}, "ground_state": {"method": "r²SCAN", "program": "dft", "energy_above_hull_meV_per_atom": 72, "magnetic_order": "antiferromagnetic"}, "notes_on_the_results": {"notes": ["By Löwdin's projections in the DFT code, Ir's d orbitals hold 8.24 electrons, and dxy + dx²−y² − (dxz + dyz)/2 − dz² is −0.07, with z along the axis of Vzz. These counts move charge from anions to cations, so they compare only between sites with like neighbours, and to about 0.03 electron. A positive imbalance makes Vzz more positive, but uneven p orbitals, which aren't counted, often outweigh it.", "The gradient at Pt is what is left of large parts that cancel.", "The gradient at Ir is less sure than the known error says.", "At Mn, Pt and Al, a coarser mesh of k-points may change the gradient by up to a quarter, or by 0.04 × 10²¹ V/m² where it is small.", "The remaining notes are on the crystal's structure and ground state.", "The crystal's relaxation began in space group F-43m with 4 atoms in the primitive cell, and didn't keep that symmetry.", "Against the structure on which the magnetic orders were first compared, the lowest one's relaxation strains the crystal by up to 11.3%."]}, "run_times": {"this_property": ["r²SCAN single point with electric field gradients (8 atoms, 3,468 k-points, spin-polarised): 82 s on 16 vCPUs (Intel Xeon).", "r²SCAN single point with electric field gradients on a coarser k-mesh as a check (8 atoms, 1,620 k-points, spin-polarised): 79 s on 4 vCPUs (Intel Xeon).", "r²SCAN single point (8 atoms, 720 k-points, spin-polarised): 62 s on 4 vCPUs (Intel Xeon).", "Together these used 31 vCPU-minutes."]}}